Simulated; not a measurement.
{"formula": "CaSn4Te5", "space_group": "Immm", "property": "band gap under pressure", "method": {"name": "r²SCAN+rVV10, from cells of slightly less and more volume with the shape and atoms relaxed, at 0 K", "program": "dft", "known_error": "In our tests of r²SCAN on nine mostly stiff crystals without moments, the gap's dE/d ln V was on average 1.0 eV from the measured one and its dE/dP 7 meV per GPa, though a soft crystal's error per GPa can be many times that."}, "notes": ["The remaining notes are on the crystal's structure and ground state.", "The ground state's two gaps alone don't show whether spin–orbit coupling has inverted the bands.", "With spin–orbit coupling a gap in r²SCAN+rVV10 is usually too narrow, unless the bands are inverted, so it needn't be nearer the real one than the gap without."], "caution": "Some of these results are doubtful; see the notes after them.", "values": {"gap_slope_with_pressure_meV_per_GPa": -58.6, "gap_slope_with_log_volume_eV": 2.69, "least_direct_gap_slope_with_log_volume_eV": 2.87, "hydrostatic_bulk_modulus_GPa": 45.9}, "structure": {"cell": {"a": 4.485, "b": 6.333, "c": 22.481}, "sites": [["Ca", "2a", 0, 0, 0], ["Sn", "4i", 0, 0, 0.2009], ["Sn", "4i", 0, 0, 0.3999], ["Te", "2d", 0.5, 0, 0.5], ["Te", "4j", 0.5, 0, 0.1003], ["Te", "4j", 0.5, 0, 0.3005]], "relaxed_in": "r²SCAN+rVV10", "starting_structure": "a calculated one from the Alexandria database"}, "ground_state": {"method": "r²SCAN+rVV10", "program": "dft", "energy_above_hull_meV_per_atom": 19, "band_gap_eV": 0.46, "band_gap_with_spin_orbit_eV": 0.25, "magnetic_order": "none"}, "notes_on_the_results": {"notes": ["With 2% less and more volume (steps of 0.02 in ln V), and the shape and atoms relaxed, the pressure changes by +0.96 and −0.88 GPa, which is a bulk modulus of 45.9 GPa. Each 1% of volume changes a by 0.34%, b by 0.34% and c by 0.32%.", "The r²SCAN+rVV10 gap changes by −55 meV when squeezed and by +53 meV when stretched, so dE/d ln V is 2.69 eV and dE/dP is −58.6 meV per GPa.", "The least direct gap changes by −58 meV when squeezed and by +57 meV when stretched, so its dE/d ln V is 2.87 eV and its dE/dP is −62.6 meV per GPa.", "Spin–orbit coupling may invert the bands, and these values, which leave it out, could then be far off.", "The remaining notes are on the crystal's structure and ground state.", "In r²SCAN+rVV10, a gap as narrow as this crystal's is often half the real one, or less."]}, "run_times": {"this_property": ["r²SCAN+rVV10 relaxation in a fixed cell, 6 runs (10 atoms, 120 k-points): from 5 s (2 steps) to 6 s (3 steps) on 16 vCPUs (AMD EPYC), summing to 34 s.", "r²SCAN+rVV10 single point with band energies, 3 runs (10 atoms, 80 k-points, bands at 32 k-points): 4 to 10 s each on 16 vCPUs, summing to 23 s.", "Together these used 15 vCPU-minutes."]}}